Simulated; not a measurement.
{"formula": "Nb5Se2Te2", "space_group": "I4/m", "property": "random alloy", "of": {"alloy": "Nb5(Se1-xTex)4", "x": 0.5}, "method": {"name": "r²SCAN on a special quasirandom cell of 63 atoms, at 0 K and without the entropy of mixing", "program": "The DFT code, and icet 4.0 for the arrangement", "known_error": "We have no test on such alloys, and in our tests on six alloys of two metals, the mixing energy missed the measured or fitted one by 17 meV per atom on average, and by 48 in Cu–Au."}, "notes": ["Neither end member was found to have moments, and the cell was calculated without spin.", "The distances are means over each shared site's 6 nearest atoms.", "The formation energy is relative to bcc Nb, trigonal Te and trigonal Se.", "Our list of phases has no other structure of this formula, so none was compared."], "values": {"mixing_energy_meV_per_atom": 16.2, "interaction_parameter_eV_per_shared_site": 0.146, "formation_energy_eV_per_atom": -0.605, "density_g_per_cm3": 7.86, "volume_Å3_per_atom": 20.6, "volume_above_vegards_law_percent": 0.3, "mean_nearest_neighbour_distances_Å": {"Nb–Se": 2.71, "Nb–Te": 2.85}}, "structure": {"cell": {"a": 10.157, "c": 3.594}, "sites": [["Nb", "2a", 0, 0, 0], ["Nb", "8h", 0.3098, 0.3772, 0], [{"Se": 0.5, "Te": 0.5}, "8h", 0.0605, 0.2828, 0]], "relaxed_in": "r²SCAN", "starting_structure": "one between the relaxed Nb5Se4 and Nb5Te4, both begun in the structure of Nb5Se4, which is a calculated one from the Materials Project"}, "ground_state": {"method": "r²SCAN", "program": "dft", "energy_above_hull_meV_per_atom": 31}, "notes_on_the_results": {"notes": ["Among measured and predicted phases the hull is of Nb9Te8 (P1), Nb2Se (C2/m) and Nb3Se4 (P6_3/m), and lies 15 meV per atom below the end members in this structure, from which the mixing energy is taken.", "The mixing energy takes the end members on the cell's own k-points, and would be 15.8 meV per atom with them on their usual meshes. In our tests on small cells of metals, the k-points left errors of up to 4 meV per atom in the mixing energy.", "The structure is the supercell's average, in Nb5Se4's symmetry, and the atoms lie up to 0.24 Å from its sites. A learned potential took the relaxation's first steps, and DFT finished it."]}, "run_times": {"this_property": ["r²SCAN single point, 18 runs (9 atoms): from 6 s (180 k-points, light settings) to 2.2 min (160 k-points, spin-polarised, light settings) on 4 vCPUs (Intel Xeon), summing to 12 min.", "r²SCAN single point, 10 runs: from 10 s (9 atoms, 648 k-points) to 14 min (63 atoms, 80 k-points) on 16 vCPUs (Intel Xeon), summing to 23 min.", "r²SCAN relaxation, 3 runs: from 22 s (9 atoms, 180 k-points, 8 steps) to 31 min (63 atoms, 48 k-points, 4 steps) on 16 vCPUs (Intel Xeon), summing to 32 min.", "r²SCAN relaxation (9 atoms, 81 k-points, 6 steps): 28 s on 4 vCPUs (Intel Xeon).", "r²SCAN single point with band energies, 2 runs (9 atoms, 324 k-points): 9 s (bands at 180 k-points) and 15 s (bands at 166 k-points) on 16 vCPUs (Intel Xeon).", "The learned potential PET-MAD, first guess at the structure, which DFT may not use (9 atoms): 14 s on 4 vCPUs (AMD EPYC).", "The learned potential PET-MAD, relaxations of the shaken end members, with the choice of their supercell (63 atoms): 35 s on 4 vCPUs (AMD EPYC).", "icet and the learned potential PET-MAD, search for a special quasirandom structure, and its relaxation to start DFT from (63 atoms): 54 s on 4 vCPUs (AMD EPYC).", "r²SCAN relaxation, unconverged (63 atoms, 48 k-points, 6 steps): 74 min on 16 vCPUs (Intel Xeon).", "Together these used 35 vCPU-hours.", "Its runs, timed or not, include those on its pure end members."]}}